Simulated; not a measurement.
{"formula": "Bi3Al5S12", "space_group": "Ia-3d", "property": "lattice thermal conductivity", "of": {"temperature_K": 600}, "method": {"name": "the phonons' Boltzmann equation with three-phonon, four-phonon and isotope scattering, and wave-like tunnelling between branches, on forces from r²SCAN", "program": "The DFT code, phono3py 4.13 and FourPhonon 1.3, with our own scripts for the force constants", "known_error": "In our tests near 300 K, some in PBEsol, crystals that were too anharmonic for this method or had imaginary modes came out at 0.3 to 4 times the measured value."}, "notes": ["The crystal is taken as perfectly ordered, and any mixing of its elements on one kind of site, as in a solid solution, would usually lower the conductivity, and greatly if their masses differ widely.", "Wavevectors q are in the reciprocal axes of the conventional cell.", "The vibrations are calculated without spin–orbit coupling, which can shift them with such heavy atoms.", "The remaining notes are on the crystal's structure and ground state.", "Without spin–orbit coupling, the gap in r²SCAN of a compound of Pb, Bi or Po can be far wider than the real one, as it is in PbTe and Bi₂Te₃.", "With spin–orbit coupling a gap in r²SCAN is usually too narrow, so it needn't be nearer the real one than the gap without."], "caution": "Some of these results are doubtful; see the notes after them.", "values": {"conductivity_W_per_m_K": null}, "structure": {"cell": {"a": 15.046}, "sites": [["Bi", "24c", 0.125, 0, 0.25], ["Al", "16a", 0, 0, 0], ["Al", "24d", 0.375, 0, 0.25], ["S", "96h", 0.0302, 0.0551, 0.6482]], "relaxed_in": "r²SCAN", "starting_structure": "a calculated one from the Alexandria database"}, "ground_state": {"method": "r²SCAN", "program": "dft", "energy_above_hull_meV_per_atom": 24, "magnetic_order": "none"}, "notes_on_the_results": {"notes": ["The conductivity isn't settled, since at 600 K the calculated widths of its phonons are on average 14.2% of their frequencies, and we trust this perturbation theory only up to 8%. The fitted force constants give no imaginary phonon.", "The solution itself came to 0.71 W/(m K), as a mean over directions. That and the figures below may be far off, and count as no values. In our tests, crystals that were too anharmonic mostly came out at 0.4 to 0.9 times their measured conductivities, but CuI at 4 times. The force constants were fitted to the forces in 18 randomly displaced supercells, with Born charges found by perturbation theory with r²SCAN.", "The heat capacity is 1.88 MJ/(m³ K). In displacements as large as classical thermal motion's, the cubic forces are 25% of the harmonic ones. The strongest bonds set that figure, which says little of a loosely held atom. Over all the modes, most of which carry little heat, the phonons' widths are on average 14.2% of their frequencies. Four-phonon collisions make 24% of the scattering of those that carry the heat.", "Half of the heat is carried by phonons below 59 cm⁻¹, and nine tenths below 314, in a spectrum that reaches 500. Half is carried by free paths of over 0.75 nm, in modes that hold 2.1% of the heat capacity. Half is carried by phonons that are faster than 1.4 km/s, and half by those that live longer than 0.75 ps. These medians follow whichever modes still carry the heat, so more scattering can raise them.", "By frequency, in steps of 50 cm⁻¹ from zero, the shares of the heat are 44, 18, 10, 6, 5, 6, 3, 3 and 3%, with 2% above 450. By branch, counted from the lowest at each wavevector, the first 6 carry 14, 17, 0, 0, 0 and 0%, and the other 234 together 68%.", "These are the 8 modes with the largest shares of the heat on this mesh of 125 wavevectors, each with its number of equivalent wavevectors, its frequency, speed and lifetime, and their joint share: branch 2 at q = (1/5, 1/5, 0), ×12, 18 cm⁻¹, 2.4 km/s, 7.2 ps, 14.9%; branch 1 at q = (1/5, 1/5, 0), ×12, 15 cm⁻¹, 2.2 km/s, 7.2 ps, 12.0%; branch 9 at q = (1/5, 1/5, 0), ×12, 33 cm⁻¹, 2.6 km/s, 1.4 ps, 3.2%; branch 21 at q = (2/5, 1/5, 1/5), ×24, 52 cm⁻¹, 2.9 km/s, 0.60 ps, 2.7%; branch 15 at q = (2/5, 0, 0), ×6, 42 cm⁻¹, 3.3 km/s, 1.1 ps, 1.7%; branch 1 at q = (2/5, 1/5, 1/5), ×24, 25 cm⁻¹, 1.2 km/s, 1.8 ps, 1.3%; branch 12 at q = (3/5, 1/5, 0), ×24, 37 cm⁻¹, 1.3 km/s, 1.4 ps, 1.1%; branch 10 at q = (1/5, 1/5, 0), ×12, 34 cm⁻¹, 2.0 km/s, 1.1 ps, 1.0%. The modes nearest Γ also stand for the longer waves that the mesh misses, so their shares, and those of the lowest frequencies, depend on the mesh. The four-phonon rates are sampled at random, so the lifetime and share of a mode that is scattered mostly that way can be far off.", "It would be 7% higher without four-phonon scattering, the same with one isotope of each element, and the same by relaxation times. Tunnelling between modes gives 83% of it, or 0.59 W/(m K), which is left out of the shares of the heat above. Our own correction for the longest sound waves, which phono3py's mesh samples poorly, gives 2% of the conductivity. In grains of 100 nm, whose walls scatter every phonon, it is 0.70 W/(m K), or 99% as much. That includes 0.59 W/(m K) of tunnelling, which was calculated again with the walls' scattering added to the modes' widths. Of the heat in those grains, tunnelling aside, half is carried below 65 cm⁻¹ and nine tenths below 322, and the lowest three branches carry 28%. Tunnelling isn't calculated again for the mean values without four-phonon scattering and with one isotope of each element, but is held at 0.59 W/(m K).", "By the fitted force constants, the lowest optical mode at Γ is 29 cm⁻¹, with 96% of its kinetic energy on Bi; and the lowest mode of the waves that double the cell, at H, is 25 cm⁻¹, with 98% of its kinetic energy on Bi. Under 40 cm⁻¹ the fit can be off by tens of cm⁻¹, and can hide a weak instability. A mode can be low because its atoms are heavy, so these shares needn't show which atom is held most loosely.", "At 600 K its phonons are strongly damped. Heat then also shifts their frequencies, which is left out, and can change the value by a third or more.", "A separate calculation of its harmonic spectrum, by frozen waves, found no imaginary mode at its own wavevectors.", "The remaining notes are on the crystal's structure and ground state.", "The ground state's band edges weren't searched for again with spin–orbit coupling, so its gap with that may be too wide."]}, "run_times": {"this_property": ["Drawing of randomly displaced supercells: 7 s on 4 vCPUs (AMD EPYC).", "r²SCAN single point, 22 runs: from 56 s (400 atoms, 1 k-point) to 4.3 min (240 atoms, 2×2×2 k-mesh) on 16 vCPUs, summing to 46 min.", "r²SCAN DFPT permittivity and Born charges with their ground state (80 atoms, 2×2×2 k-mesh, further k-points of its own for the field's response): 46 s on 16 vCPUs (AMD EPYC).", "phono3py and FourPhonon, phonon Boltzmann transport with three-phonon scattering and randomly sampled four-phonon processes, after a fit of force constants to given forces (80 atoms, 125 three-phonon q-points): 9.6 min on 32 vCPUs (AMD EPYC).", "Together these used 18 vCPU-hours."]}}